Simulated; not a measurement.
{"formula": "RbCu2(CN)3·H2O", "space_group": "P2_1/c", "property": "Bader charges", "method": {"name": "r²SCAN+rVV10, with Bader's analysis of the density", "program": "our DFT code", "known_error": "In our tests on over 100 crystals, our DFT code's and VASP's mean charges of an element differed by 0.01 e in the median, and by about 0.3 e at most, in perchlorates, where our DFT code's match a calculation with all the electrons."}, "notes": ["Sites are numbered by element in the order of the structure's list, and are given only where an element's atoms differ by 0.05 e or more.", "A Bader charge is not an oxidation state: in a salt it's usually smaller, and in an alloy it also counts how the atoms share the space.", "Our own script averages the atoms' charges, and gives any maximum of the density on a bond between two like atoms of a non-metal or metalloid to those atoms.", "The remaining notes are on the crystal's structure and ground state.", "r²SCAN+rVV10 puts Cu's and Ag's filled d levels too high, so such a compound's gap is typically 0.6 to 1.1 eV too narrow, and can close."], "structure": {"cell": {"a": 12.065, "b": 8.374, "c": 6.96, "beta": 94.16}, "sites": [["Rb", "4e", 0.1981, 0.053, 0.1266], ["Cu", "4e", 0.056, 0.6052, 0.1028], ["Cu", "4e", 0.4043, 0.7282, 0.3293], ["C", "4e", 0.0334, 0.0912, 0.7178], ["C", "4e", 0.278, 0.7143, 0.953], ["C", "4e", 0.4662, 0.5317, 0.2715], ["O", "4e", 0.3291, 0.2175, 0.4306], ["N", "4e", 0.0196, 0.206, 0.8098], ["N", "4e", 0.1939, 0.6753, 0.0121], ["N", "4e", 0.4915, 0.5893, 0.7641], ["H", "4e", 0.3687, 0.1373, 0.5086], ["H", "4e", 0.3881, 0.2248, 0.8729]], "relaxed_in": "r²SCAN+rVV10", "starting_structure": "a measured one from the Crystallography Open Database"}, "values": {"mean_charges_e": {"Rb": 0.89, "Cu": 0.74, "C": 0.73, "O": -1.22, "N": -1.51, "H": 0.6}, "charges_of_unlike_sites_e": {"Cu1": 0.77, "Cu2": 0.71, "C1": 0.69, "C2": 0.73, "C3": 0.77}, "mean_basin_volumes_Å3": {"Rb": 27.4, "Cu": 14.3, "C": 12.5, "O": 20.0, "N": 18.3, "H": 2.3}}, "ground_state": {"method": "r²SCAN+rVV10", "program": "our DFT code", "energy_above_hull_meV_per_atom": 213, "magnetic_order": "none"}, "notes_on_the_results": {"notes": ["The remaining notes are on the crystal's structure and ground state.", "Its volume ends 7% smaller and its cell's c ends 7% shorter than in the measured structure from which it began."]}, "run_times": {"this_property": ["Our DFT code, r²SCAN+rVV10 single point with Bader charges (48 atoms, 75 k-points): 61 s on 16 vCPUs (Intel Xeon)."]}}